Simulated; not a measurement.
{"material": "amorphous Ta₂O₅", "defect": "V in place of Ta", "method": "These results are calculated by density functional theory, in the hybrid HSE06 unless a key names another functional. The film is modelled by 6 periodic cells, with no surface, which were chosen from 8 for a low energy and a wide gap. First the learned potential PET-MAD-S 1.6 quenched them from the melt at about 70 K/ps, with springs to keep hot anions from pairing. r²SCAN then aged each by keeping whichever of over 100 local disturbances lowered it, and r²SCAN+rVV10 relaxed it to zero stress. Plain r²SCAN then relaxed its atoms once more. Each site is a random Ta atom of a cell. The film only relaxes about the defect, and isn't melted or annealed with it, so an impurity that was there during growth may be bonded otherwise. Our plane-wave PAW DFT code relaxed each charge at fixed volume and spin, first in r²SCAN (500 eV) from distorted starts and from the neighbouring charges' structures, and then in HSE06 (450 eV) from the best of those, at Γ. Spin–orbit coupling and zero-point motion are left out. Charged cells have Kumagai and Oba's correction, and vertical levels that of Gake et al., both in our own code, with the film's dielectric constants from perturbation theory in r²SCAN, at Γ in one to three of its cells.", "known_error": "In our tests, mostly on vacancies, H and main-group guests in oxides and nitrides, a site's thermodynamic level in HSE06 moved by 0.05 eV in VASP at the same structures (root mean square), by 0.2 in a cell four times as large, and by 0.2 with 60% more starts, which moved a mean of six sites by 0.1. Most hardly moved, and a few by 1 eV or more. Those starts moved HSE06's vertical levels by 0.4 eV, and formation energies in both HSE06 and r²SCAN by 0.2, apart from two sites in Si₃N₄. Where we compared them, HSE06's gaps of such cells lay from about 1.5 eV under measured ones (SiO₂ and AlN) to about 1 over (Nb₂O₅), so whether a level near an edge is in a real film's gap isn't settled.", "check_against_measurements": "In HSE06, eleven vertical levels in amorphous oxides were 0.9 eV from measured absorption, photoemission and detrapping energies (root mean square), which misses our bar of 0.6, though an absorption also has the attraction that these leave out. The error in a change was 1.2 eV, against 2.1 for predicting none. HSE06's thermodynamic levels in two silicate glasses failed against redox potentials in melts: under 80% of pairs were in order, and changes were worse than predicting none. A melt compensates each charge and these cells don't, and the errors follow the defect's charge, by about 1 eV for each unit.", "definitions": "A level is the Fermi level at which two relaxed charges are equal in energy, whatever barrier lies between them. A vertical level keeps the atoms of its first charge, and has no attraction between electron and hole. Each method's edges are its own highest filled and lowest empty levels of the same cell with nothing added. They can be tail states, and they and the film's own traps can lie on the miscoordinated atoms that a fast quench leaves. U is the level at which a charge gains an electron less that at which it loses one. It is given only at sites where every carrier is on or beside the defect, and the spin on the V changes in both steps with no bond between anions made or broken, so its mean needn't be the difference of the mean levels. A carrier counts as spread if under about half of it lies in a sphere of 15 atoms' volume. So small a cell can't hold a shallow, hydrogen-like state. A state with no unpaired electron is spin-restricted. Each method has its own state of each charge, which is the lowest that it found, except that one with a spread carrier has to be 0.7 eV lower to count, and one with a carrier trapped elsewhere 0.5 eV. Charges that weren't tried can be lower, as the film itself can trap further carriers. A bond is any contact within 0.45 Å of the covalent radii's sum that no third atom bridges at over 80°. Formation energies have the Fermi level at the method's own valence edge, and exchange atoms with bcc V and bcc Ta. They leave out what the glass itself gained, where undoing the defect shows a gain. If the V held all the change, its formal valence would be the charge plus 5.", "charges_tried": ["+1", "0", "−1", "−2", "−3"], "sites": 6, "levels": [{"charges": "+1/0", "above_valence_edge_in_hse06_ev": {"mean": 0.79, "standard_deviation": 0.26, "sites": 6}, "below_conduction_edge_in_hse06_ev": {"mean": 4.1, "standard_deviation": 0.25, "sites": 6}, "above_valence_edge_by_site_in_hse06_ev": [0.54, 0.5, 0.87, 0.89, 0.72, 1.2], "above_valence_edge_where_all_carriers_are_on_or_beside_the_defect_in_hse06_ev": {"mean": 0.7, "standard_deviation": 0.18, "sites": 5}, "above_valence_edge_in_r2scan_ev": {"mean": 0.21, "standard_deviation": 0.22, "sites": 6}, "notes_on_hse06": ["At 5 of the 6 sites the spin changes on the atoms beside the V, and hardly on the V itself.", "At 1 of the 6 sites a carrier lies mainly on the film's atoms beyond the defect's first neighbours at charge +1, in a trap that the film has anyway or that the defect made."]}, {"charges": "0/−1", "above_valence_edge_in_hse06_ev": {"mean": 2.48, "standard_deviation": 0.21, "sites": 6}, "below_conduction_edge_in_hse06_ev": {"mean": 2.4, "standard_deviation": 0.21, "sites": 6}, "above_valence_edge_by_site_in_hse06_ev": [2.68, 2.08, 2.48, 2.51, 2.59, 2.54], "above_valence_edge_in_r2scan_ev": {"mean": 2.2, "standard_deviation": 0.18, "sites": 6}}, {"charges": "−1/−2", "above_valence_edge_in_hse06_ev": {"mean": 3.29, "standard_deviation": 0.16, "sites": 6}, "below_conduction_edge_in_hse06_ev": {"mean": 1.6, "standard_deviation": 0.21, "sites": 6}, "above_valence_edge_by_site_in_hse06_ev": [3.4, 3.03, 3.51, 3.24, 3.33, 3.22], "above_valence_edge_in_r2scan_ev": {"mean": 2.82, "standard_deviation": 0.14, "sites": 6}}, {"charges": "−2/−3", "above_valence_edge_in_hse06_ev": {"mean": 4.79, "standard_deviation": 0.14, "sites": 6}, "below_conduction_edge_in_hse06_ev": {"mean": 0.1, "standard_deviation": 0.14, "sites": 6}, "above_valence_edge_by_site_in_hse06_ev": [4.68, 4.95, 4.74, 4.9, 4.59, 4.88], "above_valence_edge_in_r2scan_ev": {"mean": 3.82, "standard_deviation": 0.12, "sites": 4}, "notes_on_hse06": ["At 2 of the 6 sites it lies above the conduction edge, so charge −3 is at best metastable."]}], "vertical_levels": [{"from_charge": "+1", "to_charge": "0", "above_valence_edge_in_hse06_ev": {"mean": 2.31, "standard_deviation": 0.2, "sites": 5}, "below_conduction_edge_in_hse06_ev": {"mean": 2.58, "standard_deviation": 0.15, "sites": 5}, "above_valence_edge_by_site_in_hse06_ev": [2.36, 1.99, 2.27, 2.52, 2.39, null], "notes_on_hse06": ["At 1 of the 6 sites there is no value, as a carrier lay away from the defect, the orbital nearest the gap wasn't the defect's, the changed state wasn't found on it, or a calculation failed. The mean leaves such sites out."]}, {"from_charge": "0", "to_charge": "+1", "above_valence_edge_in_hse06_ev": {"mean": -0.18, "sites": 1}, "below_conduction_edge_in_hse06_ev": {"mean": 4.97, "sites": 1}, "above_valence_edge_by_site_in_hse06_ev": [null, null, -0.18, null, null, null], "notes_on_hse06": ["At 5 of the 6 sites there is no value, as a carrier lay away from the defect, the orbital nearest the gap wasn't the defect's, the changed state wasn't found on it, or a calculation failed. The mean leaves such sites out.", "At 1 of the 6 sites it lies within the valence band."]}, {"from_charge": "0", "to_charge": "−1", "above_valence_edge_in_hse06_ev": {"mean": 3.76, "standard_deviation": 0.39, "sites": 6}, "below_conduction_edge_in_hse06_ev": {"mean": 1.12, "standard_deviation": 0.38, "sites": 6}, "above_valence_edge_by_site_in_hse06_ev": [4.15, 3.02, 3.71, 3.89, 3.85, 3.95]}, {"from_charge": "−1", "to_charge": "0", "above_valence_edge_in_hse06_ev": {"mean": 1.31, "standard_deviation": 0.11, "sites": 6}, "below_conduction_edge_in_hse06_ev": {"mean": 3.58, "standard_deviation": 0.14, "sites": 6}, "above_valence_edge_by_site_in_hse06_ev": [1.39, 1.17, 1.4, 1.34, 1.39, 1.16]}, {"from_charge": "−1", "to_charge": "−2", "above_valence_edge_in_hse06_ev": {"mean": 4.51, "standard_deviation": 0.26, "sites": 6}, "below_conduction_edge_in_hse06_ev": {"mean": 0.37, "standard_deviation": 0.3, "sites": 6}, "above_valence_edge_by_site_in_hse06_ev": [4.72, 4.12, 4.81, 4.46, 4.64, 4.31], "notes_on_hse06": ["At 1 of the 6 sites it lies within the conduction band."]}, {"from_charge": "−2", "to_charge": "−1", "above_valence_edge_in_hse06_ev": {"mean": 2.15, "standard_deviation": 0.1, "sites": 6}, "below_conduction_edge_in_hse06_ev": {"mean": 2.74, "standard_deviation": 0.12, "sites": 6}, "above_valence_edge_by_site_in_hse06_ev": [2.1, 2.0, 2.27, 2.23, 2.1, 2.17]}, {"from_charge": "−3", "to_charge": "−2", "above_valence_edge_in_hse06_ev": {"mean": 3.91, "standard_deviation": 0.24, "sites": 6}, "below_conduction_edge_in_hse06_ev": {"mean": 0.98, "standard_deviation": 0.21, "sites": 6}, "above_valence_edge_by_site_in_hse06_ev": [3.57, 4.06, 3.98, 4.22, 3.69, 3.92]}], "u_by_charge_in_hse06_ev": {"−1": {"mean": 0.81, "standard_deviation": 0.14, "sites": 6}, "−2": {"mean": 1.5, "standard_deviation": 0.28, "sites": 6}}, "states_in_hse06": [{"charge": "+1", "sites_by_where_its_carriers_lie": {"on or beside the defect": 5, "some trapped elsewhere in the film": 1}, "sites_where_it_is_the_lowest_of_the_charges_tried_somewhere_in_the_gap": 6, "sites_by_unpaired_electrons": {"1": 6}, "sites_by_element_with_most_spin": {"O": 6}, "the_guests_spin_and_bonds_are_of": "the 5 of these sites with no carrier elsewhere", "spin_on_the_added_V_where_the_state_has_unpaired_electrons": {"mean": -0.05, "standard_deviation": 0.04, "sites": 5}, "bonds_of_the_added_V": {"O": {"mean_number": 5.8, "mean_length_angstrom": 1.89}}, "formation_energy_in_r2scan_ev": {"mean": 2.21, "standard_deviation": 0.47, "sites": 6}}, {"charge": "0", "sites_where_it_is_the_lowest_of_the_charges_tried_somewhere_in_the_gap": 6, "sites_by_unpaired_electrons": {"0": 6}, "bonds_of_the_added_V": {"O": {"mean_number": 5.7, "mean_length_angstrom": 1.89}}, "formation_energy_in_r2scan_ev": {"mean": 2.42, "standard_deviation": 0.34, "sites": 6}}, {"charge": "−1", "sites_by_where_its_carriers_lie": {"on or beside the defect": 6}, "sites_where_it_is_the_lowest_of_the_charges_tried_somewhere_in_the_gap": 6, "sites_by_unpaired_electrons": {"1": 6}, "sites_by_element_with_most_spin": {"V": 6}, "spin_on_the_added_V_where_the_state_has_unpaired_electrons": {"mean": 0.95, "standard_deviation": 0.01, "sites": 6}, "bonds_of_the_added_V": {"O": {"mean_number": 5.8, "mean_length_angstrom": 1.94}}, "formation_energy_in_r2scan_ev": {"mean": 4.62, "standard_deviation": 0.31, "sites": 6}}, {"charge": "−2", "sites_by_where_its_carriers_lie": {"on or beside the defect": 6}, "sites_where_it_is_the_lowest_of_the_charges_tried_somewhere_in_the_gap": 6, "sites_by_unpaired_electrons": {"2": 6}, "sites_by_element_with_most_spin": {"V": 6}, "spin_on_the_added_V_where_the_state_has_unpaired_electrons": {"mean": 1.8, "standard_deviation": 0.01, "sites": 6}, "bonds_of_the_added_V": {"O": {"mean_number": 6.0, "mean_length_angstrom": 2.02}}, "formation_energy_in_r2scan_ev": {"mean": 7.44, "standard_deviation": 0.37, "sites": 6}}, {"charge": "−3", "sites_by_where_its_carriers_lie": {"on or beside the defect": 6}, "sites_where_it_is_the_lowest_of_the_charges_tried_somewhere_in_the_gap": 4, "sites_by_unpaired_electrons": {"3": 6}, "sites_by_element_with_most_spin": {"V": 6}, "spin_on_the_added_V_where_the_state_has_unpaired_electrons": {"mean": 2.52, "standard_deviation": 0.05, "sites": 6}, "bonds_of_the_added_V": {"O": {"mean_number": 6.0, "mean_length_angstrom": 2.1}}, "formation_energy_in_r2scan_ev": {"mean": 11.06, "standard_deviation": 0.25, "sites": 4}}], "film": {"cells": 6, "atoms_in_a_cell": {"O": 75, "Ta": 30}, "atoms_of_all_its_cells_by_number_of_bonds_in_r2scan": {"O": {"2": 305, "3": 144, "4": 1}, "Ta": {"4": 2, "5": 50, "6": 109, "7": 18, "8": 1}}, "density_in_r2scan_rvv10_g_per_cm3": 7.66, "static_dielectric_constant_in_r2scan": 22.49, "electronic_dielectric_constant_in_r2scan": 4.44, "gap_in_hse06_ev": 4.88, "gap_in_r2scan_ev": 3.78, "cells_found_to_trap_one_hole_stably_with_nothing_added_in_hse06": "6 of 6", "level_of_that_hole_above_valence_edge_in_hse06_ev": {"mean": 1.01, "standard_deviation": 0.08, "sites": 6}, "cells_found_to_trap_one_electron_stably_with_nothing_added_in_hse06": "6 of 6", "level_of_that_electron_above_valence_edge_in_hse06_ev": {"mean": 4.6, "standard_deviation": 0.14, "sites": 6}}, "run_times": ["a batch of r²SCAN relaxations in our DFT code, 111 runs (105 atoms): 13 to 725 s each on 16 vCPUs (AMD EPYC).", "a batch of HSE06 relaxations in our DFT code, 44 runs (105 atoms): 46 to 1,557 s each on 16 vCPUs (AMD EPYC).", "a batch of HSE06 single points in our DFT code, 6 runs (105 atoms): 486 to 807 s each on 16 vCPUs (AMD EPYC)."]}